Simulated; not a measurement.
{"formula": "Ag4Au", "space_group": "C2/m", "property": "plasma frequency and Fermi velocity", "method": {"name": "r²SCAN", "program": "The DFT code and BoltzTraP2 26.3.1", "known_error": "In our tests on 28 metals, its plasma frequencies missed the measured ones by 13% in the median and were mostly too high, most of all in the magnets Fe and FeSn, at 1.7 and 2.6 times the measured."}, "notes": ["BoltzTraP2 interpolated the bands from 14080 irreducible k-points. The sums over the Fermi surface are at 300 K, without spin–orbit coupling. The plasma frequency is Drude's, unscreened. All electrons are taken to have one mean free path λ, which isn't calculated. Correlations that make electrons heavier are left out.", "The remaining notes are on the crystal's structure and ground state.", "Another structure of this formula, one from Alexandria in space group I4/m, lies 5 meV per atom below the crystal."], "structure": {"cell": {"a": 9.638, "b": 2.906, "c": 7.099, "beta": 119.4}, "sites": [["Ag", "4i", 0.2006, 0, 0.7984], ["Ag", "4i", 0.4011, 0, 0.6008], ["Au", "2a", 0, 0, 0]], "relaxed_in": "r²SCAN", "starting_structure": "a calculated one from the Alexandria database"}, "values": {"plasma_frequency_eV": 8.23, "rms_fermi_velocity_1e5_m_per_s": 13.3, "resistivity_times_mean_free_path_1e-16_ohm_m2": 9.86, "lowest_plasma_frequency_eV": 7.96, "highest_plasma_frequency_eV": 8.46, "resistivity_times_mean_free_path_along_best_axis_1e-16_ohm_m2": 9.11, "resistivity_times_mean_free_path_along_worst_axis_1e-16_ohm_m2": 10.7}, "ground_state": {"method": "r²SCAN", "program": "dft", "energy_above_hull_meV_per_atom": 8, "magnetic_order": "none"}, "notes_on_the_results": {"notes": ["The plasma frequency is 8.46 eV along b, 8.26 along a and 7.96 normal to the ab plane, with a root mean square of 8.23. On their own k-mesh, these sums have 0.26 states per eV and atom at the Fermi level.", "The resistivity times λ is 9.11 × 10⁻¹⁶ Ω m² along b, 9.89 at 2° from a and 10.7 at 2° from the normal to the ab plane, with a harmonic mean of 9.86."]}, "run_times": {"this_property": ["r²SCAN single point with band energies, 5 runs (5 atoms, 525 k-points): from 27 s (bands at 242 k-points) to 35 s (bands at 320 k-points) on 4 vCPUs (AMD EPYC), summing to 2.5 min.", "r²SCAN single point with band energies, 18 runs (5 atoms, 525 k-points): from 7 s (bands at 834 k-points) to 17 s (bands at 1,280 k-points) on 16 vCPUs (AMD EPYC), summing to 4.2 min.", "BoltzTraP2, band interpolation and Boltzmann transport, 3 runs (5 atoms, 5 bands): from 10 s (637 irreducible k-points) to 16 s (1,667 irreducible k-points) on 4 vCPUs (Intel Xeon), summing to 38 s.", "BoltzTraP2, band interpolation and Boltzmann transport, 2 runs (5 atoms, 5 bands): 53 s (4,912 irreducible k-points) and 11 min (14,080 irreducible k-points) on 32 vCPUs.", "Together these used 7.7 vCPU-hours."]}}